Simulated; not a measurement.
{"formula": "HoCuAl", "space_group": "P-62m", "property": "optical response and colour of a metal", "method": {"name": "r²SCAN", "program": "our DFT code", "known_error": "In our tests on 21 metals, its reflectance near 633 nm missed the measured one by 4 percentage points in the median, but by 19 to 28 in copper, TiN and AuAl₂, and in an earlier test by 38 in VN."}, "notes": ["The spectrum is that of independent particles, without local fields or spin–orbit coupling. The free electrons' damping isn't calculated, but taken as 0.1 eV. The transitions between bands are smeared by 0.1 eV, and their lifetimes, which would smooth peaks and dips, are left out.", "A reflectance is a flat surface's at normal incidence, and the colour is that of its mirror reflection in daylight. They and ε are means over polarisations. The film is free-standing and has that mean ε, and the sunlight is AM1.5G. The sphere is far smaller than the wavelength, and a value for a range is a mean over photon energy.", "r²SCAN puts the filled d bands of Cu too high, so any transitions from them begin too low, in a true metal by some tenths of an eV. The 4f electrons of Ho are held in the core, so every transition from or to them is missing.", "The lowest plasmon is taken as the first energy at which ε₁ rises through zero with an ε₂ under 2, or under 5 if that zero is sharp. The strongest peak of energy loss can lie far higher. Over 8 eV ε₁ often grazes zero, so the plasmon can be many eV wide, and another zero could have counted. Its energy hasn't been tested against measurement.", "The remaining notes are on the crystal's structure and ground state.", "Ho is calculated as trivalent, with its 4f electrons held in the core, so their moment and levels are left out. Its PAW file is pslibrary's, regenerated with an added f projector that was set by agreement with VASP."], "caution": "The crystal's structure or ground state is in some doubt; see the notes after the results.", "values": {"unscreened_plasma_energy_of_free_electrons_eV": 3.94, "least_unscreened_plasma_energy_over_polarisations_eV": 3.57, "polarisation_of_plasmon_and_onset": "along c", "lowest_plasmon_eV": 14.52, "interband_onset_eV": null, "reflectance_percent": {"450 nm": 54, "550 nm": 54, "633 nm": 53, "650 nm": 54}, "permittivity_at_633_nm": {"ε1": -0.92, "ε2": 18}, "interband_ε2": {"0.5 eV": 47, "0.75 eV": 37, "1 eV": 31, "1.25 eV": 24, "1.5 eV": 25, "2 eV": 18, "3 eV": 13, "5 eV": 6.7}, "plasmonic_quality_−ε1/ε2_at_633_nm": 0.05, "colour_CIELAB": {"L*": 78, "a*": 0, "b*": 0, "C*": 0}, "sunlight_absorbed_by_an_opaque_piece_percent": 42, "daylight_through_a_10_nm_film_percent": 24, "width_of_hyperbolic_range_eV": 0.0, "absorption_of_a_small_sphere_in_water_um2_per_um3": {"400 to 700 nm": 16, "700 to 1350 nm": 5.6}, "mean_interband_ε2_from_800_to_2500_nm": 32}, "structure": {"cell": {"a": 6.976, "c": 3.968}, "sites": [["Ho", "3f", 0.4153, 0, 0], ["Cu", "1a", 0, 0, 0], ["Cu", "2d", "1/3", "2/3", 0.5], ["Al", "3g", 0.7655, 0, 0.5]], "relaxed_in": "r²SCAN", "starting_structure": "a calculated one from the Materials Project"}, "ground_state": {"method": "r²SCAN", "program": "our DFT code", "energy_above_hull_meV_per_atom": 0, "magnetic_order_without_4f_moments": "none"}, "notes_on_the_results": {"notes": ["The free electrons' plasma energy is 3.94 eV (3.6 across c and 4.6 along c). The plasmon is given for light polarised along c, where the crystal conducts best. That polarisation's ε₁ first rises through zero at 1.35 eV, but with an ε₂ of 17 that is too damped to count as a plasmon. The lowest zero that is sharp, or has little loss, is the plasmon at 14.52 eV.", "For light polarised along c, the ε₂ of the transitions between bands is already over 1 at 0.3 eV, the lowest energy that is looked at, so no onset is given. A clear window, in which it stays under 1 just above the plasmon, is looked for only where the plasmon lies under 5 eV.", "At 633 nm, by axis, ε is 0.14 + 19i across c and −3.0 + 17i along c. Depending on the polarisation, it reflects 53% across c and 55% along c, a contrast of 2 points.", "The absorption of a small sphere of it in water has no strong, clear peak between 0.5 and 5 eV, but rises to 76 μm² per μm³ by 5 eV. The sphere's plasmon needs ε₁ near −3.5 and a small ε₂.", "From 2.91 eV to 3.48 eV, ε₁ is negative for one polarisation and positive for another, and that is the widest of several such stretches. But to count as hyperbolic it has to be larger in size than ε₂ in both, and no such range is 0.05 eV wide. Within that stretch it comes nearest at 3.28 eV, where ε is −4.2 + 11i across c and 2.0 + 11i along c.", "The remaining notes are on the crystal's structure and ground state.", "Learned potentials relaxed some other structures of this formula and put them higher, and DFT didn't calculate them, so one may still be lower."]}, "run_times": {"this_property": ["Our DFT code, r²SCAN single point with independent-particle optics (9 atoms, 539 k-points, 65 empty bands): 14 min on 4 vCPUs (AMD EPYC)."]}}